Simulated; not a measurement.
{"formula": "Li2In5", "space_group": "P4/mbm", "property": "Bader charges", "method": {"name": "r²SCAN, with Bader's analysis of the density", "program": "our DFT code", "known_error": "In our tests on over 100 crystals, our DFT code's and VASP's mean charges of an element differed by 0.01 e in the median, and by about 0.3 e at most, in perchlorates, where our DFT code's match a calculation with all the electrons."}, "notes": ["Sites are numbered by element in the order of the structure's list, and are given only where an element's atoms differ by 0.05 e or more.", "A Bader charge is not an oxidation state: in a salt it's usually smaller, and in an alloy it also counts how the atoms share the space.", "Our own script averages the atoms' charges, and gives any maximum of the density on a bond between two like atoms of a non-metal or metalloid to those atoms.", "Electrons between the atoms, as in an electride, count as an atom's unless the density has a maximum there."], "structure": {"cell": {"a": 10.101, "c": 3.134}, "sites": [["Li", "4g", 0.1808, 0.6808, 0], ["In", "2c", 0, 0.5, 0.5], ["In", "8j", 0.0601, 0.2037, 0.5]], "relaxed_in": "r²SCAN", "starting_structure": "a calculated one from the Alexandria database"}, "values": {"mean_charges_e": {"Li": 0.86, "In": -0.35}, "charges_of_unlike_sites_e": {"In1": -0.42, "In2": -0.33}, "mean_basin_volumes_Å3": {"Li": 3.9, "In": 30.4}}, "ground_state": {"method": "r²SCAN", "program": "our DFT code", "energy_above_hull_meV_per_atom": 24, "magnetic_order": "none"}, "run_times": {"this_property": ["Our DFT code, r²SCAN single point with Bader charges (14 atoms, 288 k-points): 16 s on 4 vCPUs (AMD EPYC)."]}}